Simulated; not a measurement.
{"formula": "CuCl", "space_group": "F-43m", "property": "surface energy and band edges", "of": {"face": "(2 1 0)", "termination": "half a plane of Cu, with Cl at 0.60 Å beneath it as cut"}, "method": {"name": "r²SCAN on a slab", "program": "dft"}, "notes": ["The cut leaves half of one plane on each side, and a face that ends in a whole plane can have very different values.", "The cut breaks 12.5 Cu–Cl (2.32 Å) bonds per nm², for the two new faces together.", "The slab is bare and stoichiometric. A learned potential (PET-OMat) chose its cut and starting positions, from which r²SCAN relaxed it, with its middle held.", "The remaining notes are on the crystal's structure and ground state.", "Another structure of this formula, one from Alexandria in space group I4/m, lies 24 meV per atom below the crystal.", "A real form can lie above another if it is made at high pressure or temperature. DFT can also misrank two forms, as r²SCAN puts rutile above anatase, and hcp Co above bcc.", "r²SCAN binds monovalent Cu in halides too weakly against divalent Cu and the metal, by 0.3 to 0.5 eV for each Cu atom in our tests against measurement. So it makes the real CuCl, CuBr and CuI unstable, and halides with less Cu too stable.", "r²SCAN puts Cu's and Ag's filled d levels too high, so such a compound's gap is typically 1 to 2 eV too narrow, and can close."], "caution": "Some of these results are doubtful; see the notes after them.", "structure": {"cell": {"a": 5.357}, "sites": [["Cu", "4a", 0, 0, 0], ["Cl", "4c", 0.25, 0.25, 0.25]], "relaxed_in": "r²SCAN", "starting_structure": "a measured one from the Crystallography Open Database", "slab": {"atoms": 52, "thickness_A": 15.6, "surface_cell": {"a": 5.36, "b": 11.98, "gamma": 90.0}}}, "values": {"surface_energy_J_per_m2": null, "ionisation_energy_eV": null, "electron_affinity_eV": null}, "ground_state": {"method": "r²SCAN", "program": "dft", "energy_above_hull_meV_per_atom": 53, "magnetic_order": "none"}, "notes_on_the_results": {"notes": ["More than 3.5 Å below the face, neighbouring atoms move 0.5 Å against each other as the slab relaxes, so it may no longer be a piece of this crystal. So its figures are unreliable, and none is given as a value."], "on_the_method": {"known_error": "None applies, since it gives no value."}}, "run_times": {"this_property": ["The learned potential PET-OMat, first guess at the structure, which DFT may not use (2 atoms): 10 s on 4 vCPUs (AMD EPYC).", "The learned potential PET-OMat, screening and relaxations of candidate slabs, 4 runs (at most 128 atoms): from 27 s (1 face) to 2.5 min (7 faces) on 16 vCPUs, summing to 6.0 min.", "r²SCAN relaxation in a fixed cell, 9 runs (cell with vacuum): from 15 s (16 atoms, 30 k-points, 4 steps) to 2.1 min (52 atoms, 10 k-points, 6 steps) on 16 vCPUs, summing to 7.0 min.", "r²SCAN single point, 12 runs: from 17 s (2 atoms, 864 k-points) to 98 s (22 atoms, 48 k-points, cell with vacuum) on 4 vCPUs (Intel Xeon), summing to 8.6 min.", "r²SCAN single point, 14 runs: from 12 s (32 atoms, 36 k-points, cell with vacuum) to 6.8 min (72 atoms, 56 k-points, cell with vacuum) on 16 vCPUs, summing to 20 min.", "r²SCAN single point with band energies, 3 runs (cell with vacuum): from 22 s (32 atoms, 36 k-points, bands at 17 k-points) to 98 s (44 atoms, 24 k-points, bands at 21 k-points) on 16 vCPUs, summing to 3.0 min.", "r²SCAN single point with band energies, 2 runs (2 atoms, bands at 1 k-point): 7 s (7×7×7 k-mesh) and 7 s (8×8×8 k-mesh) on 4 vCPUs (Intel Xeon).", "HSE06 single point (2 atoms, 7×7×7 k-mesh): 6 s on 16 vCPUs (AMD EPYC).", "HSE06 single point, 2 runs (cell with vacuum): 24 s (24 atoms, 9 k-points) and 84 s (32 atoms, 10 k-points) on 16 vCPUs (AMD EPYC).", "Together these used 11 vCPU-hours.", "These runs were for 8 cuts of its faces together."]}}